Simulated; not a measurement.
{"formula": "Gd(OH)S", "space_group": "P2_1/m", "property": "refractive index and optical absorption", "method": {"name": "r²SCAN by independent particles, moved to HSE06's gap, without excitons, local fields, phonons or spin–orbit coupling", "program": "dft", "known_error": "We have no test on magnets, and in our tests on 54 other crystals with direct gaps over 1.2 eV, it missed the refractive index measured below the gap by 3% on average."}, "notes": ["In a magnet one shift for all transitions is crude, and those within an ion's own shell, which colour many such crystals, are missing. r²SCAN misplaces the f levels of Gd, so the transitions from or to them are unreliable.", "The onsets share the error of HSE06's gap. In our tests on 150 semiconductors to which it gave 1 to 4 eV, HSE06 missed the measured gap by 0.3 eV on average, and was up to about 1 eV too narrow in ionic ones.", "The remaining notes are on the crystal's structure and ground state.", "The gap in r²SCAN is typically 20 to 30% too narrow, by our tests.", "r²SCAN can choose the wrong magnetic order, or give one to a crystal that really has none."], "values": {"refractive_index_at_long_wavelengths": 2.13, "electronic_permittivity": 4.56, "refractive_index_at_589_nm": 2.21, "refractive_index_at_589_nm_by_polarisation": {"perpendicular to the ab plane": 2.12, "along b": 2.16, "along a": 2.34}, "birefringence_at_long_wavelengths": 0.185, "birefringence_at_589_nm": 0.22, "abbe_number": 21, "onset_of_direct_absorption_at_1_per_μm_eV": 4.19, "onset_above_band_gap_eV": 0.47, "onset_of_direct_absorption_at_10_per_μm_eV": 4.32, "direct_absorption_at_589_nm_per_μm": 0, "efficiency_of_an_ideal_solar_cell_0.5_μm_thick_by_direct_absorption_percent": 0.0}, "structure": {"cell": {"a": 5.504, "b": 3.983, "c": 6.416, "beta": 113.61}, "sites": [["Gd", "2e", 0.1498, 0.25, 0.2865], ["O", "2e", 0.8178, 0.25, 0.9101], ["H", "2e", 0.6356, 0.25, 0.8955], ["S", "2e", 0.6939, 0.25, 0.3697]], "relaxed_in": "r²SCAN", "starting_structure": "a calculated one, made by putting other elements into a structure from the Materials Project or the Crystallography Open Database and relaxing it with the learned potential PET-OMat"}, "ground_state": {"method": "r²SCAN", "program": "dft", "energy_above_hull_meV_per_atom": 0, "magnetic_order": "antiferromagnetic"}, "notes_on_the_results": {"notes": ["Every transition is moved up by 0.88 eV, which makes the least direct gap 4.16 eV, as in HSE06. The band gap in HSE06 is 3.72 eV, and without phonons nothing is absorbed between the two.", "The transition across r²SCAN's least direct gap is weak: its Kane energy 2|p|²/m is 0.07 eV, as a mean over polarisations. The first transition at that point whose mean Kane energy is 1 eV or more lies 0.94 eV higher.", "The polarisations' onsets lie close together: their spread, from where one reaches 1 per μm to where all do, is 0.03 eV.", "Up to 11 eV, the mean ε₂, smoothed by 0.1 eV, has peaks of 4.1 at 4.7 eV and 6.0 at 7.2 eV."]}, "run_times": {"this_property": ["HSE06 single point with band energies (16 atoms, 3×3×3 k-mesh, bands at 9 k-points, spin-polarised): 19 s on 16 vCPUs (AMD EPYC).", "r²SCAN single point with independent-particle optics (16 atoms, 150 k-points, 163 bands, k·p interpolation between the k-points, spin-polarised): 49 s on 16 vCPUs (AMD EPYC).", "r²SCAN single point with independent-particle optics (16 atoms, 150 k-points, 1 k-point for the optics, 75 empty bands, spin-polarised): 39 s on 16 vCPUs (Intel Xeon).", "Together these used 29 vCPU-minutes."]}}